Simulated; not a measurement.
{"formula": "Eu(NH3)2Br2", "space_group": "C2/m", "property": "band gap", "method": {"name": "HSE06, without phonons or spin–orbit coupling", "program": "our DFT code", "known_error": "In our tests on three rock-salt chalcogenides of divalent europium, HSE06's gap was 1 to 1.5 eV narrower than the measured one, and we have no test on its other compounds."}, "notes": ["With divalent europium this gap depends on the code: VASP's is usually about 0.3 eV narrower than our DFT code's.", "HSE06 with spin–orbit coupling isn't set up here for magnets.", "The remaining notes are on the crystal's structure and ground state.", "r²SCAN can make the volume of a compound of divalent Eu 5% too small.", "r²SCAN puts europium's filled 4f states too high, so the real gap may be much wider than r²SCAN's.", "r²SCAN+rVV10 can choose the wrong magnetic order, or give one to a crystal that really has none."], "caution": "The crystal's structure or ground state is in some doubt; see the notes after the results.", "values": {"band_gap_eV": 2.79, "gap_type": "direct", "valence_top_at": "Γ", "conduction_bottom_at": "Γ", "least_direct_gap_eV": 2.79, "band_gap_with_spin_orbit_eV": null}, "structure": {"cell": {"a": 13.477, "b": 4.442, "c": 6.116, "beta": 97.37}, "sites": [["Eu", "2a", 0, 0, 0], ["N", "4i", 0.1376, 0, 0.3461], ["H", "4i", 0.2066, 0, 0.2943], ["H", "8j", 0.1351, 0.1817, 0.447], ["Br", "4i", 0.3872, 0, 0.1916]], "relaxed_in": "r²SCAN+rVV10", "starting_structure": "a guess, made by putting other elements into another crystal's structure, and relaxing or resizing it with learned potentials"}, "ground_state": {"method": "r²SCAN+rVV10", "program": "our DFT code", "energy_above_hull_meV_per_atom": 0, "band_gap_eV": 0.63, "magnetic_order": "ferromagnetic", "kind_of_order_is_decided_in_this_method": false}, "notes_on_the_results": {"notes": ["Both edges belong to the majority spin.", "The remaining notes are on the crystal's structure and ground state.", "The magnetic order is undecided, since the lowest states are too close to rank with confidence.", "The gap depends on the order: in r²SCAN+rVV10 and on the same k-points, another state, with opposed spins and no net moment, has a gap that is 0.07 eV wider."]}, "run_times": {"this_property": ["Our DFT code, HSE06 single point with band energies (11 atoms, 48 k-points, bands at 4 k-points, spin-polarised): 18 s on 16 vCPUs (AMD EPYC)."]}}